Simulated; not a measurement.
{"formula": "LiEuB3S6", "space_group": "Cc", "property": "refractive index and optical absorption", "method": {"name": "r²SCAN by independent particles, moved to HSE06's gap, without excitons, local fields, phonons or spin–orbit coupling", "program": "dft", "known_error": "We have no test on magnets, and in our tests on 54 other crystals with direct gaps over 1.2 eV, it missed the refractive index measured below the gap by 3% on average."}, "notes": ["The onsets share the error of HSE06's gap. In our tests on three rock-salt chalcogenides of divalent europium, HSE06's gap was 1 to 1.5 eV narrower than the measured one, and we have no test on its other compounds.", "Coordinates of k are in the reciprocal axes of the conventional cell.", "The remaining notes are on the crystal's structure and ground state.", "r²SCAN can make the volume of a compound of divalent Eu 5% too small.", "r²SCAN puts europium's filled 4f states too high, so the real gap may be much wider than r²SCAN's.", "r²SCAN can choose the wrong magnetic order, or give one to a crystal that really has none."], "caution": "Some of these results are doubtful; see the notes after them.", "structure": {"cell": {"a": 14.939, "b": 8.684, "c": 7.826, "beta": 116.69}, "sites": [["Li", "4a", 0, 0.1089, 0], ["Eu", "4a", 0.1634, 0.3812, 0.4642], ["B", "4a", 0.2013, 0.0385, 0.8931], ["B", "4a", 0.3257, 0.3228, 0.906], ["B", "4a", 0.4241, 0.0099, 0.0001], ["S", "4a", 0.0322, 0.3958, 0.0433], ["S", "4a", 0.0883, 0.0524, 0.3598], ["S", "4a", 0.203, 0.247, 0.8601], ["S", "4a", 0.3079, 0.0886, 0.4542], ["S", "4a", 0.3216, 0.4794, 0.3413], ["S", "4a", 0.4425, 0.2165, 1.001]], "relaxed_in": "r²SCAN", "starting_structure": "a guess, made by putting other elements into another crystal's structure, and relaxing or resizing it with learned potentials"}, "values": {"refractive_index_at_long_wavelengths": 2.09, "electronic_permittivity": 4.35, "refractive_index_at_589_nm": 2.21, "refractive_index_at_589_nm_by_polarisation": {"at 5° from c": 2.0, "along b": 2.3, "nearly perpendicular to the bc plane": 2.32}, "birefringence_at_long_wavelengths": 0.293, "birefringence_at_589_nm": 0.318, "abbe_number": null, "onset_of_direct_absorption_at_1_per_μm_eV": 2.54, "onset_above_band_gap_eV": 0.02, "onset_of_direct_absorption_at_10_per_μm_eV": 2.61, "direct_absorption_at_589_nm_per_μm": 0, "efficiency_of_an_ideal_solar_cell_0.5_μm_thick_by_direct_absorption_percent": 10.3}, "ground_state": {"method": "r²SCAN", "program": "dft", "energy_above_hull_meV_per_atom": 0, "magnetic_order": "ferromagnetic", "kind_of_order_is_decided_in_this_method": false}, "notes_on_the_results": {"notes": ["Every transition is moved up by 1.76 eV, which makes the least direct gap 2.53 eV, as in HSE06. That is also its band gap, to within 0.02 eV.", "The transition across r²SCAN's least direct gap, at a point near k = (0.49, 0.33, −0.18), is weak: its Kane energy 2|p|²/m is 0.08 eV, as a mean over polarisations. That is summed over the 12 transitions within about 0.03 eV of the lowest. The first transition at that point whose mean Kane energy is 1 eV or more lies 3.04 eV higher. But absorption is strong just above that gap, so the transition across the least direct gap doesn't describe the edge.", "The polarisations' onsets lie close together: their spread, from where one reaches 1 per μm to where all do, is 0.01 eV.", "Up to 10 eV, the mean ε₂, smoothed by 0.1 eV, has peaks of 2.1 at 2.7 eV, 0.57 at 4.0 eV, 7.0 at 5.8 eV and 6.5 at 8.9 eV.", "The mean index rises by 0.4110 from 656 to 486 nm, for an Abbe number of 3.0, which doesn't count, since the crystal absorbs at or near those wavelengths.", "Sunlight (AM1.5G) offers 5.9 mA/cm² above the band gap of 2.52 eV, of which a film 500 nm thick on a mirror, with no reflection at its front, absorbs 5.0. With only the radiative loss of a perfect absorber with that gap, a film's efficiency would be 10.3%. That is as uncertain as the absorption near the edge.", "The shift exceeds the gap that it corrects, so the strength of the absorption near the edge is uncertain. Where that absorption is strong, the index is uncertain too, even at long wavelengths. In a magnet one shift for all transitions is crude, and those within an ion's own shell, which colour many such crystals, are missing. Local fields, which are strong in a molecule or a molecular ion, would lower the index most along its bonds, and can halve the birefringence. r²SCAN misplaces the f levels of Eu, so the transitions from or to them are unreliable.", "The remaining notes are on the crystal's structure and ground state.", "The magnetic order is undecided, since the lowest states are too close to rank with confidence."]}, "run_times": {"this_property": ["HSE06 single point with band energies (22 atoms, 3×3×3 k-mesh, bands at 7 k-points, spin-polarised): 1.8 min on 16 vCPUs (Intel Xeon).", "r²SCAN single point with independent-particle optics (22 atoms, 120 k-points, 60-point k-mesh for the optics, 183 bands, k·p interpolation between the k-points, spin-polarised): 2.2 min on 16 vCPUs (Intel Xeon).", "r²SCAN single point with independent-particle optics (22 atoms, 120 k-points, 1 k-point for the optics, 55 empty bands, spin-polarised): 1.9 min on 16 vCPUs (Intel Xeon).", "Together these used 93 vCPU-minutes."]}}